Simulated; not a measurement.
{"formula": "GaAlSb2", "space_group": "P-4m2", "property": "a dopant's or impurity's charge states, levels and formation energy", "of": {"defect": "interstitial P"}, "series": ["Guests between the atoms in GaAlSb2 (P-4m2)", "P between the atoms in different crystals"], "results": {"r²SCAN+rVV10": {"method": {"name": "r²SCAN+rVV10 supercell at one k-point, searched from several starting structures in PBEsol, corrected for its size, and set against HSE06's band edges, with the energies of the states that are stable or nearly so from a larger supercell of 96 atoms at four k-points", "program": "VASP 6.6.1 for the supercells and the alignment of the band edges, and our DFT code for the host's permittivities, gap in HSE06 and competing phases, with our own scripts for the search, the relaxations and the size correction", "known_error": "As it's run here, against 10 measured levels of interstitials (all in Si or Ge), this method was 0.08 eV off on average, or 7% of the gap (18% at worst), where guessing mid-gap is 27% off. Any that it didn't find in the gap (2) count as at its edge. That passed our mark. The tests of the method as it's run here weren't blind: the calculation, and our rules for which values count, were refined after results on those cases had been seen, though nothing was fitted to them. Formation energies were checked only for 8 interstitial 3d metals in Si, and were 0.43 eV (16%) from measured ones on average, and mostly too low.", "formation_energies": "They are VASP's, all raised by 0.01 eV, which is our DFT code's difference from it on single points at a charge of −1, each with its own elements. That is because VASP's PAW files here are lighter."}, "values": {"host_band_gap_in_HSE06_eV": 1.09, "stable_charges": [1, 0, -1], "transition_levels": [{"charges": "+1/0", "above_valence_band_eV": 0.39, "below_conduction_band_eV": 0.7}, {"charges": "0/-1", "above_valence_band_eV": 0.52, "below_conduction_band_eV": 0.57}], "formation_energy_with_fermi_level_at_valence_band_top_eV": {"+1": 2.93, "0": 3.33, "-1": 3.84}, "formation_energy_with_fermi_level_in_mid_gap_eV": 3.3, "growth_for_these_energies": {"favours_the_defect": "most", "chemical_potentials_from_elements_at_0_K_eV": {"P": -0.98}, "in_equilibrium_with": ["elemental Sb", "solid AlSb from the Materials Project", "solid AlP from the Materials Project"]}, "unpaired_electrons": {"+1": 0, "0": 1, "-1": 0}, "capture_of_a_carrier": {"check_of_the_relaxation_energy": {"method": "r²SCAN+rVV10 in VASP, on its own structures, corrected for each cell's size", "in_the_first_supercell_at_one_k_point_eV": 0.15, "in_96_atoms_with_four_k_points_eV": 0.17}, "charge_before": 0, "captures": "electron", "zero_phonon_line_eV": 0.57, "relaxation_energy_eV": 0.15, "mean_phonon_energy_meV": 25, "huang_rhys_factor": 6.2, "classical_barrier_to_nonradiative_capture_eV": 0.29, "emission_peak_if_radiative_eV": 0.42, "emission_width_at_300_K_eV": 0.22}}, "bader_charges": {"method": "Bader's partition of r²SCAN+rVV10's density in our DFT code, on VASP's structures and spins, in units of e. They are usually much smaller than formal charges.", "by_the_cell's_charge": {"+1": {"guest": -0.68, "nearest_neighbours": [{"element": "Ga", "count": 1, "mean_charge": 0.49, "in_the_perfect_crystal": 0.4}, {"element": "Sb", "count": 2, "mean_charge": -0.76, "in_the_perfect_crystal": -1.12}]}, "0": {"guest": -1.35, "nearest_neighbours": [{"element": "Ga", "count": 1, "mean_charge": 0.51, "in_the_perfect_crystal": 0.4}, {"element": "Al", "count": 2, "mean_charge": 1.91, "in_the_perfect_crystal": 1.84}, {"element": "Sb", "count": 1, "mean_charge": -0.31, "in_the_perfect_crystal": -1.12}]}, "−1": {"guest": -1.38, "nearest_neighbours": [{"element": "Ga", "count": 1, "mean_charge": 0.5, "in_the_perfect_crystal": 0.4}, {"element": "Al", "count": 2, "mean_charge": 1.95, "in_the_perfect_crystal": 1.84}, {"element": "Sb", "count": 1, "mean_charge": -0.68, "in_the_perfect_crystal": -1.12}]}}}, "second_code": {"method": "Our DFT code repeated the stable states in r²SCAN+rVV10 as single points on VASP's structures and spins, with its own PAW files and its own energies of the elements. It then searched each for a lower electronic state, with the spin free and the atoms held. The structures, the band edges, any change in a larger supercell and any hydrogen-like estimate are taken from the first calculation, so those aren't checked.", "levels_above_valence_band": {"(+1/0)": {"VASP_eV": 0.39, "dft_eV": 0.43, "difference_as_percent_of_the_gap": 3.8}, "(0/−1)": {"VASP_eV": 0.52, "dft_eV": 0.53, "difference_as_percent_of_the_gap": 0.7}}, "formation_energy_from_the_elements_in_mid_gap": {"VASP_eV": 2.31, "dft_eV": 2.32, "difference_as_percent": 0.3}, "search_by_charge": {"+1": "It found no state more than 0.05 eV lower.", "0": "It found no state more than 0.05 eV lower.", "−1": "It found no state more than 0.05 eV lower."}}, "g0w0": {"method": "Our DFT code ran G₀W₀ from r²SCAN, without spin–orbit coupling, on the host's own cell, with a k-mesh of 5×5×3, and on the defect's closed shells, with the supercell's 48 sites and one k-point. A closed shell's quasiparticle gives the level with the atoms held, and our own code corrects that for the cell's size, taking its charge as a point. VASP's energy of the relaxation that follows is added where an electron leaves, and subtracted where one arrives. A level that takes several electrons at once is the mean of its steps. These levels weren't converged in the cell's size or checked against measurements, and a d or f level can depend strongly on the functional from which G₀W₀ starts.", "host's_gap_eV": 1.2, "levels": {"(+1/0)": {"r²SCAN+rVV10's_level_as_percent_of_HSE06's_gap": 36, "G₀W₀'s_level_above_its_valence_band_eV": 0.48, "as_percent_of_its_gap": 40, "steps": [{"from_charge": 1, "to_charge": 0, "G₀W₀'s_level_with_the_atoms_held_eV": 1.3, "r²SCAN+rVV10's_relaxation_energy_eV": 0.86, "doubt": "Relaxed from its copy nearest the initial structure, the final state lies 0.15 eV higher in this supercell, so the relaxation energy is unsure by at least that difference.", "change_in_a_larger_supercell_eV": 0.04}]}, "(0/−1)": {"r²SCAN+rVV10's_level_as_percent_of_HSE06's_gap": 47, "G₀W₀'s_level_above_its_valence_band_eV": 0.52, "as_percent_of_its_gap": 43, "steps": [{"from_charge": -1, "to_charge": 0, "G₀W₀'s_level_with_the_atoms_held_eV": 0.41, "r²SCAN+rVV10's_relaxation_energy_eV": 0.14, "change_in_a_larger_supercell_eV": -0.03}]}}}}, "HSE06": {"method": {"name": "HSE06 supercell at one k-point, with the atoms relaxed from where r²SCAN+rVV10 left them after a search in PBEsol, and corrected for its size, with r²SCAN+rVV10's changes of energy in a larger supercell of 96 atoms at four k-points", "program": "Our DFT code, after the semilocal runs in VASP 6.6.1, with our own scripts for the search, the relaxations and the size correction", "known_error": "As it's run here, against 9 measured levels of interstitials (all in Si or Ge), this method was 0.13 eV off on average, or 12% of the gap (28% at worst), where guessing mid-gap is 26% off. Any that it didn't find in the gap (2) count as at its edge. That missed our pass mark, since it lacked over a fifth of the levels. It gave no value for 1 more. The tests of the method as it's run here weren't blind: the calculation, and our rules for which values count, were refined after results on those cases had been seen, though nothing was fitted to them."}, "values": {"host_band_gap_eV": 1.09, "stable_charges": [1, -1], "further_charges_may_be_stable": true, "transition_levels": [{"charges": "+1/-1", "above_valence_band_eV": 0.48, "below_conduction_band_eV": 0.62}]}}, "DD-RSH-CAM": {"method": {"name": "DD-RSH-CAM supercell at one k-point, with the atoms relaxed from where r²SCAN+rVV10 left them after a search in PBEsol, and corrected for its size, with r²SCAN+rVV10's changes of energy in a larger supercell of 96 atoms at four k-points", "program": "Our DFT code, after the semilocal runs in VASP 6.6.1, with our own scripts for the search, the relaxations and the size correction", "known_error": "As it's run here, against 9 measured levels of interstitials (all in Si or Ge), this method was 0.23 eV off on average, or 20% of the gap (54% at worst), and mostly too high, where guessing mid-gap is 26% off. Any that it didn't find in the gap (2) count as at its edge. That missed our pass mark, since it lacked over a fifth of the levels. It gave no value for 1 more. The tests of the method as it's run here weren't blind: the calculation, and our rules for which values count, were refined after results on those cases had been seen, though nothing was fitted to them."}, "values": {"host_band_gap_eV": 1.16, "stable_charges": [1, 0, -1], "transition_levels": [{"charges": "+1/0", "above_valence_band_eV": 0.45, "below_conduction_band_eV": 0.71}, {"charges": "0/-1", "above_valence_band_eV": 0.48, "below_conduction_band_eV": 0.68}]}}}, "formation_energy_from_the_elements_in_mid_gap": {"about": "The guest comes from its element at 0 K, and any atom that it replaces returns to its own, so no compound limits their chemical potentials. The Fermi level is in the middle of HSE06's gap, and each method has its own lowest charge there. The elements have r²SCAN's structures and magnetic orders in each method, but for weak moments and moves worth under 0.05 eV, and any change that r²SCAN found in a larger supercell is added in each. Unless it's noted otherwise, the r²SCAN and rev-vdW-DF2 values are VASP's, shifted by our DFT code's difference from it on single points in r²SCAN. The HSE06 value comes from the same code and supercells as its levels, with no dispersion forces. The rev-vdW-DF2 value comes from single points in VASP on r²SCAN's structures and spins, at each charge within 0.5 eV of the lowest in r²SCAN. HSE06's and rev-vdW-DF2's formation energies haven't been checked against measurements.", "r²SCAN+rVV10": {"program": "VASP, shifted towards our DFT code", "charge": -1, "energy_eV": 2.32}, "HSE06": {"program": "our DFT code", "charge": -1, "energy_eV": 2.42, "by_charge_with_fermi_level_at_valence_band_top_eV": {"+1": 2.01, "−1": 2.96}}, "rev-vdW-DF2": {"program": "VASP, shifted towards our DFT code", "charge": -1, "energy_eV": 2.1}, "agreement": {"on_the_sign": "they agree", "spread_eV": 0.32, "spread_as_percent_of_the_mean_size": 14}}, "explaining_quantities": {"about": "These are for the first supercell, and the charges that came out stable, except those whose energy is only an estimate. Each functional relaxes from the last one's structure, and stops once it's predicted to gain under 8 meV more (16 in r²SCAN, after its first step), so distances may be a few hundredths of an Å off its own minimum, or still the last one's. One k-point can split bonds that should be equal, by as much as 6% for a soft centre in a narrow gap, and so a splitting of that size doesn't show a real distortion. A guest's move off its site may be false too. Orbitals are Kohn–Sham ones at the supercell's one k-point, which misses the band edges, and count from that functional's own valence-band top with no correction for the cell's charge, so they aren't transition levels. The nearest atoms needn't all be bonded.", "host_band_edges_on_r²SCAN+rVV10's_structure_with_the_mean_potentials_aligned": {"r²SCAN+rVV10": {"valence_band_top_eV": 0.0, "conduction_band_bottom_eV": 0.73}, "HSE06": {"valence_band_top_eV": -0.23, "conduction_band_bottom_eV": 0.86}}, "host_static_permittivity_in_r²SCAN_principal_values": [13.6, 13.6, 13.6], "r²SCAN+rVV10": {"moments_and_shares": "within VASP's atomic spheres", "by_charge": {"+1": {"nearest_atoms_Å": {"Ga": [2.28], "Sb": [2.53, 2.56], "Al": [3.04]}, "largest_move_of_a_host_atom_Å": 0.74, "the_cell's_moment_μB": 0, "highest_filled_orbital": {"eV": -0.25, "percent_on_the_guest": 1}, "lowest_empty_orbital": {"eV": 1.06, "percent_on_the_guest": 16}}, "0": {"nearest_atoms_Å": {"Ga": [2.35], "Al": [2.47, 2.47], "Sb": [2.58]}, "largest_move_of_a_host_atom_Å": 1.53, "the_cell's_moment_μB": 1, "moment_on_the_guest_μB": 0.07, "highest_filled_orbital": {"eV": -0.13, "percent_on_the_guest": 5}, "lowest_empty_orbital": {"eV": 0.33, "percent_on_the_guest": 12}}, "-1": {"nearest_atoms_Å": {"Ga": [2.31], "Al": [2.44, 2.48], "Sb": [2.64]}, "largest_move_of_a_host_atom_Å": 1.46, "the_cell's_moment_μB": 0, "highest_filled_orbital": {"eV": 0.12, "percent_on_the_guest": 14}, "lowest_empty_orbital": {"eV": 1.53, "percent_on_the_guest": 1}}}}, "HSE06": {"moments_and_shares": "Hirshfeld's and Voronoi's, in our DFT code", "by_charge": {"+1": {"nearest_atoms_Å": {"Ga": [2.28], "Sb": [2.52, 2.55], "Al": [3.06]}, "largest_move_of_a_host_atom_Å": 0.75, "the_cell's_moment_μB": 0, "highest_filled_orbital": {"eV": -0.27, "percent_on_the_guest": 1}, "lowest_empty_orbital": {"eV": 1.47, "percent_on_the_guest": 13}}, "-1": {"nearest_atoms_Å": {"Ga": [2.31], "Al": [2.44, 2.48], "Sb": [2.61]}, "largest_move_of_a_host_atom_Å": 1.45, "the_cell's_moment_μB": 0, "highest_filled_orbital": {"eV": 0.13, "percent_on_the_guest": 13}, "lowest_empty_orbital": {"eV": 1.91, "percent_on_the_guest": 2}}}}, "DD-RSH-CAM": {"moments_and_shares": "Hirshfeld's and Voronoi's, in our DFT code", "by_charge": {"+1": {"nearest_atoms_Å": {"Ga": [2.28], "Sb": [2.52, 2.55], "Al": [3.05]}, "largest_move_of_a_host_atom_Å": 0.75, "the_cell's_moment_μB": 0, "highest_filled_orbital": {"eV": -0.26, "percent_on_the_guest": 1}, "lowest_empty_orbital": {"eV": 1.46, "percent_on_the_guest": 13}}, "0": {"nearest_atoms_Å": {"Ga": [2.35], "Al": [2.47, 2.47], "Sb": [2.56]}, "largest_move_of_a_host_atom_Å": 1.53, "the_cell's_moment_μB": 1, "moment_on_the_guest_μB": 0.11, "highest_filled_orbital": {"eV": -0.11, "percent_on_the_guest": 8}, "lowest_empty_orbital": {"eV": 0.67, "percent_on_the_guest": 10}}, "-1": {"nearest_atoms_Å": {"Ga": [2.32], "Al": [2.44, 2.48], "Sb": [2.62]}, "largest_move_of_a_host_atom_Å": 1.45, "the_cell's_moment_μB": 0, "highest_filled_orbital": {"eV": 0.13, "percent_on_the_guest": 12}, "lowest_empty_orbital": {"eV": 1.91, "percent_on_the_guest": 2}}}}}, "structure": {"host": {"relaxed_in": "r²SCAN+rVV10", "relaxed_by": "our DFT code", "cell": {"a": 4.338, "c": 6.129}, "sites": [["Ga", "1a", 0, 0, 0], ["Al", "1c", 0.5, 0.5, 0.5], ["Sb", "2g", 0, 0.5, 0.2487]], "starting_structure": "an ordered model of a disordered alloy, made by putting other elements into a structure from the Materials Project or the Crystallography Open Database and relaxing it with the learned potential PET-OMat"}, "defect_in_r²SCAN+rVV10": {"supercell_vectors_Å": [[-4.338, -8.677, -6.129], [4.338, -8.677, 6.129], [-8.677, 4.338, 6.129]], "the_16_nearest_atoms_from_the_guest_by_charge_Å": {"+1": [["Ga", 1.0, 1.99, 0.5], ["Sb", 0.26, -0.95, 2.33], ["Sb", -1.96, 1.44, -0.81], ["Al", -1.76, -0.72, -2.37], ["Ga", 0.45, -3.08, 0.76], ["Sb", -1.69, -2.87, -0.8], ["Al", 2.55, -0.52, -2.26], ["Sb", 3.04, 1.79, -1.03], ["Sb", 2.6, -2.74, -0.77], ["Sb", 0.43, -0.59, -3.86], ["Al", -1.89, -0.67, 3.86], ["Ga", -4.05, 1.53, 0.82], ["Sb", 0.42, 3.78, 2.23], ["Al", 2.59, -0.61, 3.68], ["Sb", -3.96, -0.68, 2.23], ["Al", -1.62, 3.65, -2.35]], "0": [["Ga", -0.01, -1.1, -2.07], ["Al", -2.05, 0.94, 1.02], ["Al", 2.06, 0.97, 0.96], ["Sb", 0.03, 2.58, -0.11], ["Sb", -0.05, -3.26, -0.55], ["Sb", 2.19, -1.07, 2.62], ["Sb", -2.24, -1.14, 2.65], ["Al", 2.1, -3.19, 1.01], ["Al", -2.2, -3.26, 1.03], ["Ga", -0.02, -1.07, 4.1], ["Sb", 2.18, -1.01, -3.55], ["Sb", -2.18, -1.06, -3.55], ["Ga", 0.08, 3.7, -2.41], ["Sb", -4.25, 1.09, -0.51], ["Sb", 4.26, 1.11, -0.53], ["Sb", -2.19, 3.19, 2.53]], "-1": [["Ga", -0.02, -1.03, -2.07], ["Al", -1.98, 1.05, 0.95], ["Al", 1.97, 1.18, 0.93], ["Sb", 0.01, 2.63, -0.17], ["Sb", -0.04, -3.17, -0.52], ["Sb", 2.19, -0.88, 2.62], ["Sb", -2.22, -1.0, 2.65], ["Al", 2.1, -3.02, 1.04], ["Al", -2.19, -3.14, 1.07], ["Ga", 0.0, -0.96, 4.11], ["Sb", 2.2, -0.92, -3.52], ["Sb", -2.19, -0.97, -3.55], ["Sb", -4.24, 1.19, -0.49], ["Sb", 4.24, 1.23, -0.48], ["Ga", 0.05, 3.78, -2.42], ["Sb", -2.17, 3.27, 2.56]]}}}, "notes": {"on all the methods": ["Charges from +1 to −3 were calculated, in a supercell of 48 atoms whose images lie 11.5 Å apart. There, at one mean-value k-point, away from Γ, VASP relaxed 119 defect structures with PBEsol, and then, with r²SCAN+rVV10, the best at each charge that the defect held. A relaxation stops, often at its first step in the second functional, once it is predicted to gain under 4 meV more in the first or 8 meV in the second (16 after its first step), and that gain is counted. One that runs out of steps may have up to 50 meV left. The size correction (after Kumagai and Oba) uses a static permittivity of 13.6. Of the structures in PBEsol, 72 began from random places, at charges of +1, 0 and −1. An earlier best structure at each such charge was also relaxed further in PBEsol, towards a tolerance of 0.2 meV. Where PBEsol left other forms near the best there, the lowest few were relaxed in r²SCAN+rVV10 too. Last, four in PBEsol began from the best structure of a nearby charge. That stage, with its finds carried to nearby charges, lowered the first supercell's own state by 0.26 eV at +1 and 0.10 eV at 0.", "At a charge of −3 at least one starting structure didn't settle, or moved atoms too far out for this cell, and is left out.", "Only its likeliest places and some random ones were calculated, so a lower one may have been missed.", "A guest that takes a host atom's site, and leaves that atom between the others, can count as this defect too, but the search often misses such forms. The values aren't compared with those of the two as separate defects, which may cost less.", "Only the nearest neighbours are listed, so longer bonds may be left out.", "Every value leaves out spin–orbit coupling, which in r²SCAN+rVV10 narrows the host's gap by 0.21 eV (28%).", "The host was relaxed with its symmetry kept. On a coarser k-mesh that both codes took, VASP's gap with the supercell's PAW files differs from our DFT code's in HSE06 by +0.032 eV (+2.9%), and in DD-RSH-CAM by +0.132 eV (+11.2%). The conduction-band bottom is set by our DFT code's gap, so depths below it from VASP's cells would change by as much against VASP's own.", "DD-RSH-CAM's share of exact exchange comes from the electronic permittivity in r²SCAN, and wasn't made self-consistent. Fitted to the screening in the random-phase approximation on r²SCAN's bands, its inverse range is 1.15 Å⁻¹.", "The search can still miss a lower structure. In 91 settled defects of a random sample, twelve further random starting structures at each charge that they held lowered the least energy at some Fermi level by over 0.1 eV in 11, in r²SCAN's first supercell. The median of those falls was 0.4 eV (17% of the gap), and the largest 1.9 eV. Counting unstable charges too, 27 of 424 states fell by over 0.1 eV. This record's search had one more round than was tested there, and how often that still misses a structure wasn't measured.", "At a charge of +1 and 0, the search's last stage replaced its earlier state, for a gain of under 0.5 eV. That earlier state could still be the lower in a larger supercell or a hybrid.", "To scale any error here, 0.1 eV is 9.1% of this crystal's gap in HSE06. The tests and other runs of ours that the methods' notes cite mostly used earlier builds of the programs."], "on r²SCAN+rVV10": ["Aligned by the mean electrostatic potential, HSE06's valence-band top lies 0.23 eV below r²SCAN+rVV10's, and its conduction-band bottom 0.13 eV above r²SCAN+rVV10's, whose gap is 0.73 eV with the supercell's settings. Unless it is said below, a deep level stays put while those edges move, so its depth changes by that edge's shift.", "With r²SCAN+rVV10, VASP also relaxed the states that are stable or nearly so in a larger supercell, of 96 atoms whose images lie 15.0 Å apart, and corrected them likewise. That changed their energies by +0.11 eV at +1, +0.16 eV at 0 and +0.13 eV at −1. In that cell they and the perfect crystal were last relaxed with four k-points in place of one, which by itself changed their energies by up to 0.09 eV. The results include those changes, while the structures and the relaxation that follows a capture are the first cell's. Any other charge takes the change of the nearest one that was repeated. Counting from the valence-band top, the first cell alone gave (+1/0) at 0.35 eV; (0/−1) at 0.55 eV. A still larger cell might move the formation energy by up to as much again, either way.", "At a charge of −1, it has 1 Ga at 2.31 Å, 2 Al at 2.44 to 2.48 Å and 1 Sb at 2.64 Å, and one Sb atom has moved 1.5 Å away from it, and two Sb have formed a bond of 3.16 Å. At a charge of 0, with one unpaired electron and 38% of the atoms' spin on one Sb, it has 1 Ga at 2.35 Å, 2 Al at 2.47 Å and 1 Sb at 2.58 Å, and one Sb atom has moved 1.5 Å away from it, and two Sb have formed a bond of 3.17 Å. At a charge of +1, it has 1 Ga at 2.28 Å and 2 Sb at 2.53 to 2.56 Å, and one Ga atom has moved 0.7 Å away from it.", "These energies put the crystal 4 meV per atom above its competing phases of other formulas, which is within the functional's error, so it is taken as level with them, which narrows the chemical potentials' range or fixes them. From its element at 0 K, whatever else that would form, it costs 0.98 eV less.", "At a charge of 0 the defect can capture an electron from the conduction-band bottom, which frees 0.57 eV. The atoms then move, by 2.7 amu^½ Å in mass-weighted distance, and give 0.15 eV to phonons, so the emission peaks at 0.42 eV. By the forces that set off that motion, the phonons' mean energy is 25 meV, and so the Huang–Rhys factor is 6.2. That makes the band 0.14 eV wide at half its height in the cold, and 0.22 eV at 300 K. The two states' parabolas cross 0.29 eV up, which is the classical barrier to capture without light. Any error in HSE06's gap passes into these energies. Stiff modes rule the phonons' mean energy, so the Huang–Rhys factor is a lower bound. In our tests of an earlier version of this method in GaN, emission peaks were 0.15 to 0.9 eV too low, or 4 to 26% of its gap.", "With the Fermi level at the valence-band top, the formation energy is 6.07 eV at a charge of −2 and 7.53 eV at −3. By these runs those charges are never stable, and in a larger cell the defect may not keep them.", "The charge 0 is stable by only 0.06 eV, which is within this method's error, so it may not be stable at all.", "The chemical potentials rest on energies at 0 K in r²SCAN+rVV10, by our DFT code, of the elements, the host and any competing phases, each relaxed within its symmetry and searched for lower magnetic states in small cells. Those phases were picked from lists of known and predicted crystals by earlier calculations and learned potentials' estimates, so one may have been missed. Unmeasured cells that seem to be only the host with a little of the guest weren't counted."], "on HSE06": ["Our DFT code then relaxed the perfect cell and five of the defect's structures in HSE06, on the same lattice but without dispersion forces. The perfect cell's atoms moved by up to 0.01 Å, which gained 0.00 eV, and the defect's structures were given the same moves beforehand. The valence-band top and the gap of 1.09 eV are HSE06's by our DFT code for the crystal's own cell, whose atoms were relaxed likewise, but on a k-mesh and with its symmetry kept. That hardly changed the gap.", "At each structure's end our DFT code searched for a lower electronic state, with the net spin free. The atoms were held in that search, so it can miss a state that is lower only once they have moved. For the states that count it found none more than 0.03 eV lower.", "With r²SCAN+rVV10, VASP also relaxed the states that are stable or nearly so in a larger supercell, of 96 atoms whose images lie 15.0 Å apart, and corrected them likewise. That changed their energies by +0.11 eV at +1, +0.16 eV at 0 and +0.13 eV at −1. In that cell they and the perfect crystal were last relaxed with four k-points in place of one, which by itself changed their energies by up to 0.09 eV. HSE06 wasn't run in that cell, and its energies at those charges are given the same changes. Any other charge takes the change of the nearest one that was repeated.", "As the Fermi level rises through the gap, the defect's charge goes from +1 to −1. (+1/−1) lies 0.48 eV above the valence-band top and 0.62 eV below the conduction-band bottom. It takes more than one electron at once, but there the charge 0 lies 0.00 eV higher, so near that a negative U isn't shown.", "Counting from the valence-band top, the study from r²SCAN+rVV10's energies, in the same gap, has (+1/0) at 0.39 eV; (0/−1) at 0.52 eV.", "At a charge of −1, it has 1 Ga at 2.31 Å, 2 Al at 2.44 to 2.48 Å and 1 Sb at 2.61 Å, and one Sb atom has moved 1.5 Å away from it, and two Sb have formed a bond of 3.17 Å. At a charge of +1, it has 1 Ga at 2.28 Å and 2 Sb at 2.52 to 2.55 Å, and one Ga atom has moved 0.7 Å away from it.", "The defect's own relaxation in HSE06 gained 0.02 eV at +1, 0.02 eV at 0, 0.01 eV at −1, 0.02 eV at −2 and 0.01 eV at −3.", "The following capture's numbers are only for information, and aren't settled, since one of its two states isn't counted as stable. At a charge of +1 the defect can capture an electron from the conduction-band bottom, which frees 0.61 eV. The atoms then rearrange, by 21.8 amu^½ Å in mass-weighted distance, and give 0.84 eV to phonons, which is more than that, so it gives off no light. An atom moves by 1.5 Å or more, even to the nearest copy of the final structure. Any error in HSE06's gap passes into these energies. So this capture's relaxation probably includes a step from one well to another, which one pair of parabolas doesn't describe, and no phonon energy, Huang–Rhys factor, barrier or width is given. The two charges' structures weren't found in matching places and orientations, and copies that are alike in the crystal can differ in energy in this supercell at its one k-point. So the final state was relaxed again from its copy nearest the initial structure, and ended 0.15 eV higher. The relaxation above is to the state as first found, and is unsure by at least that difference, which is 18% of it. This capture is at the level (+1/0), 0.48 eV above the valence-band top and 0.61 eV below the conduction-band bottom. That isn't among the levels above, since the state at a charge of 0 misses being stable by 0.00 eV where it comes nearest. In that state, with one unpaired electron and 36% of the atoms' spin on one Sb, it has 1 Ga at 2.35 Å, 2 Al at 2.47 Å and 1 Sb at 2.55 Å, and one Sb atom has moved 1.5 Å away from it, and two Sb have formed a bond of 3.16 Å."], "on DD-RSH-CAM": ["Our DFT code then relaxed the perfect cell and five of the defect's structures in DD-RSH-CAM, on the same lattice but without dispersion forces. The perfect cell's atoms moved by up to 0.02 Å, which gained 0.02 eV, and the defect's structures were given the same moves beforehand. The valence-band top and the gap of 1.16 eV are DD-RSH-CAM's by our DFT code for the crystal's own cell, whose atoms were relaxed likewise, but on a k-mesh and with its symmetry kept. That narrowed the gap by 0.01 eV. DD-RSH-CAM's share of exact exchange falls from 100% at short range to 8% at long range, which is the inverse of the crystal's electronic permittivity, and is half way between at 0.4 Å.", "At each structure's end our DFT code searched for a lower electronic state, with the net spin free. The atoms were held in that search, so it can miss a state that is lower only once they have moved. For the states that count it found none more than 0.03 eV lower.", "With r²SCAN+rVV10, VASP also relaxed the states that are stable or nearly so in a larger supercell, of 96 atoms whose images lie 15.0 Å apart, and corrected them likewise. That changed their energies by +0.11 eV at +1, +0.16 eV at 0 and +0.13 eV at −1. In that cell they and the perfect crystal were last relaxed with four k-points in place of one, which by itself changed their energies by up to 0.09 eV. DD-RSH-CAM wasn't run in that cell, and its energies at those charges are given the same changes. Any other charge takes the change of the nearest one that was repeated.", "As the Fermi level rises through the gap, the defect's charge goes from +1 to 0, then −1. (+1/0) lies 0.45 eV above the valence-band top and 0.71 eV below the conduction-band bottom. (0/−1) lies 0.48 eV above the valence-band top and 0.68 eV below the conduction-band bottom.", "Counting from the valence-band top, the study from r²SCAN+rVV10's energies, in HSE06's gap of 1.1 eV, has (+1/0) at 0.39 eV; (0/−1) at 0.52 eV. That puts (+1/0) 0.70 eV and (0/−1) 0.57 eV below HSE06's conduction-band bottom.", "At a charge of −1, it has 1 Ga at 2.32 Å, 2 Al at 2.44 to 2.48 Å and 1 Sb at 2.62 Å, and one Sb atom has moved 1.5 Å away from it, and two Sb have formed a bond of 3.16 Å. At a charge of 0, with one unpaired electron and 35% of the atoms' spin on one Sb, it has 1 Ga at 2.35 Å, 2 Al at 2.47 Å and 1 Sb at 2.56 Å, and one Sb atom has moved 1.5 Å away from it, and two Sb have formed a bond of 3.16 Å. At a charge of +1, it has 1 Ga at 2.28 Å and 2 Sb at 2.52 to 2.55 Å, and one Ga atom has moved 0.7 Å away from it.", "The defect's own relaxation in DD-RSH-CAM gained 0.01 eV at +1, 0.01 eV at 0, 0.01 eV at −1, 0.01 eV at −2 and 0.01 eV at −3.", "At a charge of 0 the defect can capture an electron from the conduction-band bottom, which frees 0.68 eV. The atoms then move, by 2.7 amu^½ Å in mass-weighted distance, and give 0.15 eV to phonons, so the emission peaks at 0.53 eV. By the forces that set off that motion, the phonons' mean energy is 25 meV, and so the Huang–Rhys factor is 6.3. That makes the band 0.14 eV wide at half its height in the cold, and 0.22 eV at 300 K. The two states' parabolas cross 0.45 eV up, which is the classical barrier to capture without light. Any error in DD-RSH-CAM's gap passes into these energies. Stiff modes rule the phonons' mean energy, so the Huang–Rhys factor is a lower bound. This hybrid's light, as it's calculated here, wasn't checked against measurement.", "The charge 0 is stable by only 0.01 eV, which is within this method's error, so it may not be stable at all.", "The search can miss holes that are trapped on separate anions, and the hybrid was given a further start for them only where its notes say so, on one choice of atoms. So a state with several holes may lie lower than any here, by some tenths of an eV or more, which would move or add levels on the valence band's side."]}, "run_times": ["HSE06 single point, with a search for lower states, in our DFT code, 2 runs (48 to 49 atoms): 128 to 162 s each on 8 vCPUs (AMD EPYC).", "HSE06 relaxation, with a search for lower states, in our DFT code, 7 runs (48 to 49 atoms): 73 to 432 s each on 8 vCPUs (AMD EPYC, Intel Xeon).", "HSE06 band edges of the host in our DFT code (4 atoms): 7 s on 16 vCPUs (AMD EPYC).", "HSE06 relaxation of the host's own cell in our DFT code (4 atoms): 20 s on 8 vCPUs (Intel Xeon).", "HSE06 band edges of the host in our DFT code (4 atoms): 28 s on 8 vCPUs (Intel Xeon).", "DD-RSH-CAM single point, with a search for lower states, in our DFT code, 2 runs (48 to 49 atoms): 149 s each on 8 vCPUs (AMD EPYC, Intel Xeon).", "DD-RSH-CAM relaxation, with a search for lower states, in our DFT code, 6 runs (48 to 49 atoms): 109 to 608 s each on 8 vCPUs (AMD EPYC, Intel Xeon).", "DD-RSH-CAM band edges of the host in our DFT code (4 atoms): 7 s on 16 vCPUs (AMD EPYC).", "DD-RSH-CAM relaxation of the host's own cell in our DFT code (4 atoms): 11 s on 8 vCPUs (AMD EPYC).", "DD-RSH-CAM band edges of the host in our DFT code (4 atoms): 43 s on 8 vCPUs (Intel Xeon).", "HSE06 single point of a reference in our DFT code (4 atoms): 9 s on 8 vCPUs (AMD EPYC).", "r²SCAN+rVV10 single point, with a search for lower states, in our DFT code, 4 runs (48 to 49 atoms): 31 to 51 s each on 8 vCPUs (AMD EPYC).", "r²SCAN+rVV10 single point of a reference in our DFT code (4 atoms): 5 s on 8 vCPUs (AMD EPYC).", "G₀W₀ of the host in our DFT code (4 atoms): 18 s on 16 vCPUs (Intel Xeon).", "G₀W₀ of a doped supercell in our DFT code, 2 runs (49 atoms): 50 to 52 s each on 16 vCPUs (AMD EPYC)."]}